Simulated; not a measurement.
{"formula": "Ge", "space_group": "P6_3/mmc", "property": "phonon spectrum", "method": {"name": "harmonic phonons by finite displacements in r²SCAN", "program": "The DFT code for the forces and phonopy 4.13 for the interpolation, with our own scripts for the force constants and sums", "known_error": "In our tests of r²SCAN on insulators without moments, the highest optical frequency at Γ, without any longitudinal shift, was typically 1.3% from the measured one (91 crystals) and the entropy at 298 K 1.2% (62), with nine in ten within about 6 and 4%, but one soft polar mode was 30% too low."}, "notes": ["The force constants are from frozen waves at 8 distinct wavevectors, on a superlattice that is at least 16 Å across.", "The sums over the modes are given whether or not the crystal survives to each temperature, and leave out anharmonicity and thermal expansion.", "An element's Born charges are left out, though with three or more atoms in the cell they can raise longitudinal modes near Γ.", "An instability between the calculated wavevectors could be missed, as could a weak one to a uniform strain.", "The Debye temperature is that of a Debye spectrum with the same mean frequency, and can lie far from the usual one, which rests on the sound waves.", "The dispersion's lines are in the reciprocal axes of the conventional cell, and run from Γ up to the wave that doubles the primitive cell. A point with * is interpolated, which is least sure for the lowest branches, and can make a real mode imaginary."], "caution": "Some of these results are doubtful; see the notes after them.", "structure": {"cell": {"a": 4.004, "c": 13.144}, "sites": [["Ge", "4e", 0, 0, 0.0932], ["Ge", "4f", "1/3", "2/3", 0.1559]], "relaxed_in": "r²SCAN", "starting_structure": "a calculated one from the Materials Project"}, "values": {"has_imaginary_modes": false, "highest_frequency_cm-1": 296, "optical_frequencies_at_gamma_cm-1": [52, 52, 56, 56, 62, 62, 135, 137, 222, 238, 277, 282, 283, 283, 285, 285, 287, 287, 296, 296, 296], "frequencies_at_zone_boundary_cm-1": {"A": [34, 34, 34, 34, 61, 61, 61, 61, 71, 71, 189, 189, 260, 260, 283, 283, 283, 283, 291, 291, 292, 292, 292, 292], "M": [63, 71, 79, 80, 80, 82, 110, 111, 182, 189, 215, 230, 236, 238, 239, 245, 266, 266, 269, 270, 275, 277, 282, 284], "L": [71, 71, 81, 81, 89, 89, 99, 99, 197, 197, 209, 209, 238, 238, 242, 242, 267, 267, 270, 270, 277, 277, 282, 282]}, "dispersion_cm-1": {"(ζ, 0, 0)": {"ζ = 0": [0, 0, 0, 52, 52, 56, 56, 62, 62, 135, 137, 222, 238, 277, 282, 283, 283, 285, 285, 287, 287, 296, 296, 296], "ζ = 1/8*": [32, 34, 61, 62, 63, 68, 76, 78, 85, 133, 135, 209, 234, 271, 275, 278, 281, 282, 283, 283, 285, 292, 292, 292], "ζ = 1/4": [55, 64, 74, 77, 80, 91, 92, 116, 118, 153, 155, 192, 223, 259, 262, 270, 273, 274, 276, 280, 281, 282, 285, 288], "ζ = 3/8*": [63, 73, 79, 81, 83, 84, 97, 118, 159, 192, 193, 210, 212, 250, 252, 264, 266, 268, 269, 270, 277, 277, 282, 285], "ζ = 1/2": [63, 71, 79, 80, 80, 82, 110, 111, 182, 189, 215, 230, 236, 238, 239, 245, 266, 266, 269, 270, 275, 277, 282, 284]}, "(ζ, ζ, 0)": {"ζ = 0": [0, 0, 0, 52, 52, 56, 56, 62, 62, 135, 137, 222, 238, 277, 282, 283, 283, 285, 285, 287, 287, 296, 296, 296], "ζ = 1/6*": [71, 78, 86, 87, 91, 93, 96, 114, 123, 158, 159, 190, 219, 255, 259, 269, 271, 272, 274, 276, 276, 276, 284, 284], "ζ = 1/4": [81, 85, 92, 101, 109, 109, 114, 117, 156, 185, 189, 200, 201, 236, 240, 242, 265, 268, 271, 271, 272, 275, 277, 282], "ζ = 1/3*": [81, 96, 96, 111, 111, 113, 120, 120, 173, 189, 189, 210, 214, 214, 216, 217, 264, 264, 271, 272, 272, 273, 280, 280], "ζ = 1/2": [63, 71, 79, 80, 80, 82, 110, 111, 182, 189, 215, 230, 236, 238, 239, 245, 266, 266, 269, 270, 275, 277, 282, 284]}, "(0, 0, ζ)": {"ζ = 0": [0, 0, 0, 52, 52, 56, 56, 62, 62, 135, 137, 222, 238, 277, 282, 283, 283, 285, 285, 287, 287, 296, 296, 296], "ζ = 1/8*": [9, 9, 18, 50, 50, 57, 57, 62, 62, 121, 151, 218, 241, 275, 283, 283, 284, 284, 284, 287, 287, 295, 295, 295], "ζ = 1/4*": [18, 18, 36, 46, 46, 59, 59, 62, 62, 105, 164, 210, 247, 271, 283, 283, 284, 284, 287, 289, 289, 294, 295, 295], "ζ = 3/8*": [27, 27, 41, 41, 53, 60, 60, 62, 62, 88, 177, 200, 254, 266, 283, 283, 283, 283, 289, 290, 290, 293, 293, 293], "ζ = 1/2": [34, 34, 34, 34, 61, 61, 61, 61, 71, 71, 189, 189, 260, 260, 283, 283, 283, 283, 291, 291, 292, 292, 292, 292]}}, "density_of_states": {"bin_width_cm-1": 20, "percent_of_modes": [0, 0, 2, 9, 14, 9, 1, 2, 4, 6, 5, 6, 5, 26, 12]}, "mean_frequency_cm-1": 191, "debye_temperature_of_the_mean_frequency_K": 366, "widest_gap_cm-1": 0, "zero_point_energy_meV_per_atom": 35.4, "vibrational_free_energy_meV_per_atom": {"50 K": 35, "100 K": 32, "200 K": 14, "298 K": -13, "600 K": -140, "1000 K": -366}, "vibrational_entropy_J_per_K_mol_atoms": {"50 K": 3.2, "100 K": 10.0, "200 K": 22.4, "298 K": 31.2, "600 K": 47.9, "1000 K": 60.5}, "isochoric_heat_capacity_J_per_K_mol_atoms": {"50 K": 6.3, "100 K": 14.0, "200 K": 21.0, "298 K": 23.0, "600 K": 24.4, "1000 K": 24.8}, "isochoric_specific_heat_at_298_K_J_per_g_K": 0.317, "mean_on_site_force_constant_N_per_m": {"Ge": 185}, "rms_displacement_along_one_axis_at_298_K_Å": {"Ge": 0.084}, "rms_displacement_along_one_axis_at_0_K_Å": {"Ge": 0.04}, "rms_displacement_by_axis_at_298_K_Å": {"Ge": {"c": 0.083, "perpendicular to c": 0.085}}}, "measured": ["The measured highest Raman-active phonon that isn't an LO mode is 299 cm⁻¹, by Raman spectroscopy (Kiefer et al., Journal of Materials Chemistry, 2010).", "A measured frequency includes anharmonicity, which a harmonic one leaves out, and a mode that the measurement doesn't see can lie higher.", "Measured on Ge (Fd-3m): Debye temperature 366 K.", "Measured on Ge (phase not stated): Debye temperature 374 K (low-temperature value).", "Measured on Ge (phase not stated): Debye temperature 374 K (low temperature limit).", "Measured on Ge (diamond structure, Fd-3m): heat capacity 23.38 J/(mol K) (300 K).", "Measured on Ge (diamond, Fd-3m): heat capacity 22.5 J/(mol K) (300 K).", "Measured on Ge (diamond cubic, Fd-3m): heat capacity 22.2 J/(mol K) (293 K).", "Measured on Ge (diamond type, Fd-3m): highest zone-centre phonon 301 cm⁻¹ (Raman scattering).", "Measured on Ge (diamond, Fd-3m): highest zone-centre phonon 300.6 cm⁻¹ (Raman).", "Measured on Ge (Fd-3m): highest zone-centre phonon 301 cm⁻¹ (Raman spectroscopy).", "Measured on Ge (phase not stated): standard entropy 7.432 cal/(mol K) (298 K, crystalline).", "Measured on Ge (Fd-3m): standard entropy 31.09 J/(mol K), or 31.09 J/(K·mol of atoms) (298.15 K, evaluated compilation).", "Measured on Ge (cubic, Fd-3m): standard entropy 31.1 J/(mol K), or 31.1 J/(K·mol of atoms) (298 K)."], "ground_state": {"method": "r²SCAN", "program": "dft", "energy_above_hull_meV_per_atom": 8, "magnetic_order": "none"}, "notes_on_the_results": {"notes": ["With so small a gap the electrons are smeared by 0.15 eV, as a metal's are, which can put some of them across it.", "The zone's boundary is listed only where a wave doubles the cell. The softest mode there moves the atoms mostly perpendicular to c.", "The spectrum has no gap wider than 6 cm⁻¹.", "The remaining notes are on the crystal's structure and ground state.", "Another structure of this formula, a measured one (COD 9011999) in space group Fd-3m, lies 7 meV per atom below the crystal.", "In r²SCAN, a gap as narrow as this crystal's is often half the real one, or less."]}, "run_times": {"this_property": ["r²SCAN single point (8 atoms, 576 k-points): 13 s on 4 vCPUs (AMD EPYC).", "r²SCAN single point, 28 runs: from 20 s (8 atoms, 576 k-points) to 2.8 min (32 atoms, 144 k-points) on 16 vCPUs, summing to 45 min.", "phonopy, phonon spectrum and thermal properties from given force constants (8 atoms): 2 s on 4 vCPUs (AMD EPYC).", "phonopy, phonon density of states from given force constants (8 atoms): 3 s on 4 vCPUs (AMD EPYC).", "phonopy, phonon dispersion from given force constants (8 atoms): 2 s on 4 vCPUs (AMD EPYC).", "Together these used 12 vCPU-hours."]}}